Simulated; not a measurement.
{"formula": "Tl2Hg3S4", "space_group": "C2/c", "property": "the gap and the moments in HISS, a hybrid with two range separations", "method": {"name": "a middle-range hybrid, starting from the crystal as relaxed in r²SCAN+rVV10", "program": "dft", "run_in": "HISS", "in_general": "HISS has exact exchange only at middle range (Lucero et al., 2012). Spin–orbit coupling and zero-point motion are left out. Allowing for those, in our tests it usually beat HSE06 in main-group semiconductors above 1.5 eV (tetrahedral ones mostly within 0.3), copper and silver halides, and wide-gap ionic crystals, though there it stays too narrow. Narrower gaps were too wide, and transition-metal oxides' by up to 3 eV. The DFT code gives the levels and the moments, and our own scripts find the band edges among them.", "caveats": ["Spin–orbit coupling, which is left out, may narrow this gap. In our tests on 202 insulators with thallium, pooled over methods from PBE and r²SCAN to hybrids and G₀W₀, it took 0.15 eV off the gap in the median, and up to 1.0.", "The authors of HISS fitted its three parameters partly to the band gaps of a small set of solids, and this crystal may have been among them."]}, "notes": ["The DFT code calculated the crystal as relaxed in r²SCAN+rVV10, with no atom moved, in HISS, which has exact exchange only at middle range, on PBE: at most 36%, where two electrons are 0.8 Å apart, and none where they meet or are far apart."], "values": {"band_gap_by_HISS_in_eV": 2.6, "excess_of_the_least_direct_gap_over_the_band_gap_by_HISS_in_eV": 0.02}, "structure": {"cell": {"a": 11.538, "b": 6.734, "c": 12.999, "beta": 114.91}, "sites": [["Tl", "8f", 0.1744, 0.0786, 0.0499], ["Hg", "4e", 0, 0.125, 0.25], ["Hg", "8f", 0.059, 0.3869, 0.6527], ["S", "8f", 0.0888, 0.3516, 0.4265], ["S", "8f", 0.1804, 0.1117, 0.7556]], "relaxed_in": "r²SCAN+rVV10", "starting_structure": "a measured one from the Crystallography Open Database"}, "notes_on_the_results": {"notes": ["Band gap (HISS): 2.60 eV, indirect, from a point near k = (0.73, 0.4, −0.24) to the zone-boundary point k = (0.5, 0.5, 0). At their nearest, the two edges' k-points lie 0.17 Å⁻¹ apart. The least direct gap is 2.62 eV, at the zone-boundary point k = (0.5, 0.5, 0). Spin–orbit coupling, which is left out, may narrow this gap. In our tests on 202 insulators with thallium, pooled over methods from PBE and r²SCAN to hybrids and G₀W₀, it took 0.15 eV off the gap in the median, and up to 1.0. r²SCAN+rVV10's own gap is 1.77 eV, from a point near k = (0.73, 0.4, −0.24) to Γ, and its least direct gap is 1.98 eV. Here k is in the reciprocal axes of the conventional cell."]}, "run_times": {"this_calculation": ["HISS single point with band energies (18 atoms, 24 k-points, bands at 4 k-points): 3.8 min on 16 vCPUs (AMD EPYC)."]}}